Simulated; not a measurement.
{"defect": "a dangling bond on Ga, backed by three N", "passivant": "Mg in place of the Ga", "place": "0.7 Å into the GaN from interface 1, the Ga face, (0001), of GaN under SiO₂", "stack": "SiO₂ on the polar faces of GaN", "series": ["one dangling bond's passivants (at H155, a dangling bond on Ga, backed by three N) in a stack of SiO₂ on the polar faces of GaN, by the passivant", "Mg in place of the Ga on the dangling bonds in a stack of SiO₂ on the polar faces of GaN"], "model": "The clean cell has 266 atoms and is 11.5 × 11.5 Å in the plane. It repeats 12 Å of GaN and 13 Å of amorphous SiO₂, with no vacuum. In the plane the GaN has r²SCAN's lattice constant (a = 3.184 Å). The film is one small, fully bonded network of about 2.3 g/cm³, which stands in for the glass. Interface 1 has 12 Ga–O bonds to the film. Interface 2 has seven N–Si and four N–Ga bonds to the film, with four Ga atoms in the film beside it. Both faces' bonding was chosen by counting electrons, to fill every bond and to offset the crystal's polarisation. The cell has one threefold Ga atom and three threefold O atoms. The cell is one of 48 networks that were annealed by switching bonds under a model of springs, with six H atoms on chosen sorts of site. The learned potential PET-MAD relaxed the lowest, and r²SCAN chose among eight for a low energy, a clean gap, a small field in the channel and a usual density. The cell was aged until 47 anneals and pushes with PET-MAD proposed nothing that r²SCAN put 0.01 eV lower. r²SCAN then relaxed its atoms and its period. A real interface has many local structures, and this is only one.", "method": "Plane-wave PAW DFT in our DFT code, with waves that fade out about a cutoff of 510 eV and end at 561, the one k-point (¼, ¼, ¼) and 0.01 eV of Gaussian smearing. The meta-GGA r²SCAN and the screened hybrid HSE06 each relaxed all the atoms, at a fixed lattice. The learned potential PET-MAD, which knows no charge, relaxed 12 starts of the bare defect and 17 with the passivant, and proposed their forms. Rough neutral single points, and then the relaxed states' orbitals, suggested which charges could be stable with the Fermi level between about -1.0 and 4.8 eV on HSE06's scale below. No charge past ±4 was tried, nor past ±2 in a cell that differs from the clean one only by an O atom or an added H. r²SCAN relaxed the likeliest forms, and any that were built by rule, with the charge +1, 0 or −1 when bare and +2, +1 or 0 with the passivant. HSE06 relaxed the lowest of them, and further starts. Each charge's lowest state was then solved again with a free spin and a search for lower electronic states. A charge counts only if it stays at the defect, and its periodic images are removed by this study's own solution of Komsa and Pasquarello's model for layered dielectrics. The single points are only of the charges that HSE06 holds. So small a cell can't show a shallow level. A layer's band edges are calculated apart, in the same functional on a k-mesh, and lined up by the potential at its inner atoms. They are the bulk material's, and lack a thin layer's confinement, though a monolayer's are those of the lone sheet. A crystal's have r²SCAN's shift from spin–orbit coupling, which nothing else has, and a glass's lie in the tails of its bands. No energy has vibrations or temperature.", "known_errors": "Against 10 measured activation energies of H₂'s reaction with dangling bonds and of the H's loss, with zero-point terms, HSE06 was 0.35 eV off on average (16% of their size). That missed our marks, but beat predicting no change between like cases. The others' mean misses were: HISS 0.36 eV (17%), r²SCAN 0.39 eV (18%). At the Si and Ge of a channel, its barriers counted from H₂ in the gas were on average 0.33 eV too low (21%), and its energies to free an H atom 0.48 eV too high (18%). Some of the measured barriers count from H₂ dissolved in the oxide, which could move that first error by 0.1 eV (6%) either way. Those are all in Si, SiGe, SiC or SiO₂, and no other material's, passivant's or step's energy was checked. r²SCAN's anharmonic X–H stretches were on average 2.6% from 12 measured ones, some of them on free surfaces. That failed our check, as it did no better between like cases than predicting no change. Against 10 measured levels of dangling bonds at Si and SiC under SiO₂, HSE06 was 0.58 eV off on average (28% of the gap). That failed our check, as it did no better between like cases than predicting no change. On Si its +1/0 levels were on average 0.31 eV too low (28%), and its 0/−1 levels 0.13 eV too high (12%). On SiC those of a C adatom over a second-layer C, which may not be the measured centre, were 2.01 eV too high (62%). On the hollow site, which was tried afterwards, its +1/0 level was 0.43 eV too low (13%), and its 0/−1 level 0.92 eV too high (28%). Against 46 measured levels of main-group defects in bulk crystals, placed in the middle of such stacks' channels, HSE06 gave a value for 43, and was 0.13 eV off on average (7% of the gap). That missed our marks, but beat predicting no change between like cases. Against 24 measured levels of transition metals placed likewise, HSE06 was 0.18 eV off on average (13% of the gap). That passed our check. Against 9 measured levels in insulators, which are less surely assigned, HSE06 gave a value for 7, and was 0.54 eV off on average (8% of the insulator's calculated gap), mostly too low. That missed our marks, but beat predicting no change between like cases. Against 36 measured valence offsets at insulators, HSE06 was 0.73 eV off on average (36% of their size), mostly too low. That missed our marks, but beat predicting no change between like cases. HSE06's isotropic hyperfine couplings were a median of 22% from 9 measured ones. That missed our marks, but beat predicting no change between like cases. This stack's HSE06 barrier for holes from GaN into amorphous SiO₂, at its (0001) face, is 1.16 eV (53%) under the median of 4 laboratories' measurements, which span 1.4 eV. This stack's HSE06 barrier for holes from GaN into amorphous SiO₂, at its (000-1) face, is 1.60 eV (60%) under the median of 2 laboratories' measurements, which span 1.1 eV. This stack's HSE06 barrier for electrons from GaN into amorphous SiO₂, at its (0001) face, is 0.31 eV (11%) over one laboratory's measurement. This stack's HSE06 barrier for electrons from GaN into amorphous SiO₂, at its (000-1) face, is 1.10 eV (52%) over one laboratory's measurement. A 4×4 k-mesh moved r²SCAN's formation energies of seven defects by up to 0.03 eV (about 1%) in a stack on Si that is 12 Å wide, and a Si vacancy's by 0.18 eV (about 5%) in one of 11 Å. The search for forms had one round unless the method says two, and it can miss a lower one, above all in a glass. After one round, a harder search put some charge over 0.1 eV lower in r²SCAN in 18 of 70 random defects, by 0.55 eV on average (19% of those formation energies) and up to 1.3. After two, a third round did so in 8 of 50 others, by 0.47 eV on average (23% of those formation energies) and up to 1.0. A state with fewer than two unpaired electrons had our DFT code's light search for lower electronic states, and its standard one lowered none of 180 such states. In 139 defects, VASP's r²SCAN levels on the same structures differed by 0.02 eV on average (0.8% of the first layer's HSE06 gap). In 73 cases drawn at random, a wider search from another seed found a passivated form over 0.1 eV lower in r²SCAN for 21, by up to 3.44 eV (74% of its binding energy). In 69 cases, VASP's r²SCAN binding energy on the same structures differed by 0.03 eV on average (0.5%).", "notes": ["Bare: At a level outside the gap of GaN, one of the two charges would in time give its carrier to those bands. It stays at the defect here, since this thin cell's gap is wider or its own atoms hold it.", "With the passivant: Other charges were tried only in r²SCAN, which gave none that HSE06 took up. This cell can't show a shallow level."], "conventions": "Edges, levels and orbitals count from each functional's own valence edge of GaN, where that layer comes nearest to the bare defect. A built-in field makes that edge vary with depth, which moves any energy that changes the charge. A binding energy is what it takes to remove the passivant, and a reaction energy is negative where passivation gives energy off. A solid element has its r²SCAN structure, a dense k-mesh, and no spin unless it's Cr, Mn, Fe, Co or Ni. A hybrid's energy for a metal is a doubtful zero, as the program often warned there of an unstable state, and its search lowered Co and Ni by 0.1 to 0.3 eV an atom. An energy at an edge or at mid-gap has the Fermi level there in GaN, and each defect in its lowest held charge. Atoms keep their numbers in the clean stack, added ones follow those, and z runs across the layers. Each near atom is at its periodic image nearest the defect, so a bond may cross the cell's edge. An IAO charge is an atom's charge in our DFT code's intrinsic atomic orbitals.", "band_edges_eV": {"HSE06": {"GaN": {"valence": 0.0, "conduction": 3.21}, "amorphous SiO₂": {"valence": -1.03, "conduction": 6.44}}, "HISS": {"GaN": {"valence": 0.0, "conduction": 4.06}, "amorphous SiO₂": {"valence": -1.33, "conduction": 7.21}}, "TASK": {"GaN": {"valence": 0.0, "conduction": 3.11}, "amorphous SiO₂": {"valence": -0.91, "conduction": 7.58}}, "r²SCAN": {"GaN": {"valence": 0.0, "conduction": 2.36}, "amorphous SiO₂": {"valence": -0.76, "conduction": 5.6}}, "G₀W₀ from HSE06, in the bulk crystal, on HSE06's scale, with no like correction to the defect's levels": {"known_error": "G₀W₀'s edges aren't shown to be better than the hybrids'. It has no vertex terms or vibrations, its gap of Si is 1.41 eV, or 26% over the 1.12 measured at room temperature, and a start from r²SCAN made seven crystals' gaps 6 to 15% narrower.", "GaN": {"valence": -0.8, "conduction": 3.11}}}, "reaction_energy_at_mid-gap_eV": {"exchanging atoms with hcp Mg and α-Ga": {"HSE06": -0.85, "HISS": -1.03, "r²SCAN": -1.13}}, "effect on the gap of GaN": {"bare, it has a deep level in the gap; with the passivant, it is neutral across the gap": ["HSE06", "HISS", "r²SCAN"]}, "lowest_held_charges_as_the_Fermi_level_rises_through_that_gap": {"bare": {"HSE06": ["+1", "0"], "HISS": ["+1", "0"], "TASK": ["+1", "0"], "r²SCAN": ["+1", "0"]}, "passivated": {"HSE06": ["0"], "HISS": ["0"], "r²SCAN": ["0"]}}, "charge_transition_levels_eV": {"bare": {"+1/0": {"HSE06": 3.0, "HISS": 3.48, "TASK": 2.44, "r²SCAN": 2.31}, "0/−1": {"HSE06": 3.76, "HISS": 4.41, "TASK": 3.53, "r²SCAN": 3.07}}, "passivated": "No deep level was found."}, "agreement_of_the_functionals": {"all_give_the_reaction_with_the_elements_one_sign": true, "all_give_one_effect_on_the_gap": true}, "bare_at_mid-gap_in_HSE06": [{"charge": "+1", "net_spin_moment_mu_B": 0, "atoms": [{"atom": "Ga141", "bonds_angstrom": {"N125": 1.851, "N123": 1.861, "N126": 1.874}, "bond_angles_degrees": [115.2, 116.8, 118.6], "iao_charge": 0.98, "iao_charge_in_the_clean_stack": 0.65}], "largest_move_of_a_host_atom_angstrom": {"within 5 Å": 0.41, "beyond": 0.13}, "included_correction_for_periodic_images_eV": 0.12}], "passivated_in_HSE06": [{"charge": "0", "net_spin_moment_mu_B": 0, "atoms": [{"atom": "Mg267", "bonds_angstrom": {"N125": 2.046, "N126": 2.049, "N123": 2.053}, "bond_angles_degrees": [103.1, 104.2, 105.9], "iao_charge": 1.66}, {"atom": "Ga136", "bonds_angstrom": {"N129": 1.873, "N122": 1.884, "N121": 1.899}, "bond_angles_degrees": [114.1, 117.3, 119.2], "iao_charge": 0.97, "iao_charge_in_the_clean_stack": 0.96}, {"atom": "O153", "bonds_angstrom": {"Si185": 1.629, "Ga150": 1.838}, "bond_angles_degrees": [115.0], "iao_charge": -0.87, "iao_charge_in_the_clean_stack": -0.81}, {"atom": "Ga149", "bonds_angstrom": {"N123": 1.848, "N133": 1.887, "N135": 1.893}, "bond_angles_degrees": [114.0, 118.0, 119.3], "iao_charge": 0.94, "iao_charge_in_the_clean_stack": 0.98}, {"atom": "O152", "bonds_angstrom": {"Si201": 1.609, "Ga148": 1.827}, "bond_angles_degrees": [121.5], "iao_charge": -0.89, "iao_charge_in_the_clean_stack": -0.81}], "new_bonds_angstrom": {"N123–Mg267": 2.05, "N125–Mg267": 2.05, "N126–Mg267": 2.05}, "broken_bonds_angstrom": {"Ga136–O153": 2.98, "Ga149–O152": 3.27}, "largest_move_of_a_host_atom_angstrom": {"within 5 Å": 0.94, "beyond": 0.57}, "included_correction_for_periodic_images_eV": 0.0, "near_atoms_angstrom": {"Mg267": [0.0, 0.0, 0.0], "N125": [1.36, -1.33, -0.76], "N126": [0.53, 1.79, -0.84], "N123": [-1.75, -0.55, -0.91], "O154": [-0.62, 2.23, 1.62], "O219": [1.08, 0.65, 2.76], "Ga142": [-0.8, 2.95, -0.06], "Ga143": [3.06, -0.86, 0.02], "O152": [-2.19, -1.76, 1.48], "Ga149": [-3.07, 0.68, -0.52], "Ga148": [-2.22, -2.3, -0.26], "Ga138": [0.88, -3.1, -0.17], "Ga144": [2.28, 2.28, -0.47], "Ga110": [1.35, -1.32, -2.68], "Ga111": [0.48, 1.7, -2.77], "Ga108": [-1.72, -0.57, -2.83], "N96": [0.04, -0.06, -3.44], "N135": [-2.55, 2.48, -0.83], "N122": [-0.9, -3.61, -0.86], "Si201": [-3.51, -1.83, 2.4], "N121": [-0.35, 4.79, -0.64], "N133": [-4.87, 0.18, -0.78], "Ga150": [-3.84, 3.8, -0.24], "O153": [-3.14, 4.23, 1.41], "Ga136": [-1.32, -5.41, -0.49], "N129": [-3.5, 5.56, -0.98], "Si185": [-4.14, 5.05, 2.39]}}], "charges_tried_and_not_held_with_the_passivant": {"r²SCAN": {"+2": "a hole lay in the stack's own filled states, wholly or in part", "+1": "a hole lay in the stack's own filled states, wholly or in part"}}, "run_times": ["r²SCAN relaxation in our DFT code, 6 runs (265 to 266 atoms): 59 to 229 s each on 16 vCPUs (AMD EPYC).", "search of the defect's forms with the learned potential PET-MAD, 2 runs (265 atoms): 226 to 240 s each on 16 vCPUs (AMD EPYC).", "r²SCAN single point with a search for lower states in our DFT code, 4 runs (265 to 266 atoms): 127 to 326 s each on 16 vCPUs (AMD EPYC).", "r²SCAN rough single points on the proposed forms in our DFT code, 4 runs (265 atoms): 29 to 209 s each on 16 vCPUs (AMD EPYC, Intel Xeon).", "HSE06 relaxation in our DFT code (266 atoms): 371 s on 16 vCPUs (AMD EPYC).", "HSE06 single point with a search for lower states in our DFT code, 4 runs (265 to 266 atoms): 37 to 43 s each on one H200.", "HSE06 relaxation in our DFT code, 3 runs (265 atoms): 15 to 24 s each on one H200.", "HISS single point with a search for lower states in our DFT code, 4 runs (265 to 266 atoms): 54 to 93 s each on one H200.", "TASK single point with a search for lower states in our DFT code, 4 runs (265 to 266 atoms): 142 to 453 s each on 16 vCPUs (AMD EPYC).", "r²SCAN relaxation in our DFT code, 8 runs (265 to 266 atoms): 13 to 25 s each on one H100.", "r²SCAN single point with a search for lower states in our DFT code (265 atoms): 13 s on one H100.", "HSE06 relaxation in our DFT code (265 atoms): 17 s on one H100.", "HSE06 single point with a search for lower states in our DFT code (265 atoms): 44 s on one H100.", "HISS single point with a search for lower states in our DFT code (265 atoms): 56 s on one H100."]}